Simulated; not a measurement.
{"formula": "NaPbClF2", "space_group": "Cmcm", "property": "Bader charges", "method": {"name": "r²SCAN, with Bader's analysis of the density", "program": "our DFT code", "known_error": "In our tests on over 100 crystals, our DFT code's and VASP's mean charges of an element differed by 0.01 e in the median, and by about 0.3 e at most, in perchlorates, where our DFT code's match a calculation with all the electrons."}, "notes": ["A Bader charge is not an oxidation state: in a salt it's usually smaller, and in an alloy it also counts how the atoms share the space.", "Our own script averages the atoms' charges, and gives any maximum of the density on a bond between two like atoms of a non-metal or metalloid to those atoms.", "The values leave out spin–orbit coupling.", "The remaining notes are on the crystal's structure and ground state.", "Without spin–orbit coupling, the gap in r²SCAN of a halide of Tl or Pb is typically about 10% too narrow.", "With spin–orbit coupling a gap in r²SCAN is usually too narrow, so it needn't be nearer the real one than the gap without."], "values": {"mean_charges_e": {"Na": 0.91, "Pb": 1.51, "Cl": -0.79, "F": -0.81}, "mean_basin_volumes_Å3": {"Na": 9.3, "Pb": 22.4, "Cl": 33.9, "F": 14.6}}, "structure": {"cell": {"a": 5.637, "b": 12.105, "c": 5.553}, "sites": [["Na", "4c", 0, 0.0838, 0.25], ["Pb", "4c", 0, 0.3858, 0.25], ["Cl", "4c", 0, 0.7561, 0.25], ["F", "8e", 0.26, 0, 0]], "relaxed_in": "r²SCAN", "starting_structure": "a calculated one from the Open Quantum Materials Database"}, "ground_state": {"method": "r²SCAN", "program": "our DFT code", "energy_above_hull_meV_per_atom": 25, "magnetic_order": "none"}, "run_times": {"this_property": ["Our DFT code, r²SCAN single point with Bader charges (10 atoms, 200 k-points): 20 s on 4 vCPUs (Intel Xeon)."]}}